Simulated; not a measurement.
{"formula": "C15H15CuNO5", "space_group": "P2_1", "property": "band gap", "method": {"name": "HSE06, without phonons or spin–orbit coupling", "program": "dft", "known_error": "In our tests on nine magnetic oxides of copper, HSE06's gap was always wider than the measured one, by 1.4 eV on average."}, "notes": ["The least direct gap is taken within one spin.", "Excitations within a partly filled d shell can absorb light far below this gap.", "Coordinates of k are in the reciprocal axes of the conventional cell.", "The remaining notes are on the crystal's structure and ground state.", "r²SCAN binds monovalent Cu in oxides too weakly against divalent Cu and the metal, by about 0.1 eV for each Cu atom in our test against measurement. So it makes Cu₂O unstable against CuO and Cu, though the real one is stable.", "r²SCAN+rVV10 can choose the wrong magnetic order, or give one to a crystal that really has none."], "caution": "The crystal's structure or ground state is in some doubt; see the notes after the results.", "values": {"band_gap_eV": 3.39, "gap_type": "indirect", "valence_top_at": "Γ", "conduction_bottom_at": "zone-boundary point k = (0.5, 0.5, 0)", "least_direct_gap_eV": 3.45, "least_direct_gap_at": "zone-boundary point k = (0, 0, 0.5)", "sizes_of_the_largest_moments_within_atomic_spheres_μB": {"Cu": 0.74}}, "structure": {"cell": {"a": 5.654, "b": 9.324, "c": 12.788, "beta": 91.86}, "sites": [["N", "2a", 0.0667, 0.0024, 0.1987], ["H", "2a", 0.0278, 0.0484, 0.4516], ["H", "2a", -0.0002, 0.4533, 0.0836], ["H", "2a", 0.1069, 0.7975, 0.1385], ["H", "2a", 0.1825, 0.0845, 0.9197], ["H", "2a", 0.1425, 0.8183, 0.6209], ["H", "2a", 0.3026, 0.518, 0.4264], ["H", "2a", 0.2611, 0.8545, 0.9817], ["H", "2a", 0.3114, 0.6625, 0.265], ["H", "2a", 0.3463, 0.2246, 0.4932], ["H", "2a", 0.3285, 0.9525, 0.3065], ["H", "2a", 0.3413, 0.3624, 0.6578], ["H", "2a", 0.2588, 0.0198, 0.7399], ["H", "2a", 0.3964, 0.4969, 0.1388], ["H", "2a", 0.4325, 0.7349, 0.0327], ["H", "2a", 0.3808, 0.5961, 0.6255], ["Cu", "2a", 0.0987, 0.6259, 0.8969], ["C", "2a", 0.0131, 0.353, 0.809], ["C", "2a", 0.0145, 0.2718, 0.7073], ["C", "2a", 0.0225, 0.1121, 0.5225], ["C", "2a", 0.1625, 0.5951, 0.4096], ["C", "2a", 0.1673, 0.6758, 0.3181], ["C", "2a", 0.2019, 0.2105, 0.546], ["C", "2a", 0.1978, 0.2892, 0.638], ["C", "2a", 0.2504, 0.0356, 0.2558], ["C", "2a", 0.2514, 0.3505, 0.8692], ["C", "2a", 0.2985, 0.287, 0.1901], ["C", "2a", 0.2971, 0.8092, 0.6727], ["C", "2a", 0.3671, 0.1712, 0.2576], ["C", "2a", 0.3632, 0.9222, 0.7399], ["C", "2a", 0.442, 0.4111, 0.1931], ["C", "2a", 0.4305, 0.6858, 0.6756], ["O", "2a", 0.1008, 0.0139, 0.9622], ["O", "2a", 0.1149, 0.2839, 0.1257], ["O", "2a", 0.2854, 0.7505, 0.9894], ["O", "2a", 0.3275, 0.4662, 0.9093], ["O", "2a", 0.3545, 0.2318, 0.8782]], "relaxed_in": "r²SCAN+rVV10", "starting_structure": "a measured one from the Crystallography Open Database"}, "ground_state": {"method": "r²SCAN+rVV10", "program": "dft", "energy_above_hull_meV_per_atom": 181, "band_gap_eV": 1.83, "magnetic_order": "ferromagnetic", "kind_of_order_is_decided_in_this_method": false}, "notes_on_the_results": {"notes": ["Both edges belong to the minority spin.", "The remaining notes are on the crystal's structure and ground state.", "Its volume ends 7% smaller than in the measured structure from which it began. The calculation leaves out thermal and zero-point expansion.", "The magnetic order is undecided, since the lowest states are too close to rank with confidence."]}, "run_times": {"this_property": ["HSE06 single point with band energies (74 atoms, 18 k-points, bands at 6 k-points, spin-polarised): 83 s on 32 vCPUs (Intel Xeon)."]}}